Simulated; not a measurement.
{"formula": "La8IrSe4S3", "space_group": "R-3m", "property": "Bader charges", "method": {"name": "r²SCAN+rVV10, with Bader's analysis of the density", "program": "our DFT code", "known_error": "In our tests on over 100 crystals, our DFT code's and VASP's mean charges of an element differed by 0.01 e in the median, and by about 0.3 e at most, in perchlorates, where our DFT code's match a calculation with all the electrons."}, "notes": ["Sites are numbered by element in the order of the structure's list, and are given only where an element's atoms differ by 0.05 e or more.", "A Bader charge is not an oxidation state: in a salt it's usually smaller, and in an alloy it also counts how the atoms share the space.", "Our own script averages the atoms' charges, and gives any maximum of the density on a bond between two like atoms of a non-metal or metalloid to those atoms.", "Electrons between the atoms, as in an electride, count as an atom's unless the density has a maximum there.", "The values leave out spin–orbit coupling."], "values": {"mean_charges_e": {"La": 1.57, "Ir": -2.16, "Se": -1.44, "S": -1.55}, "charges_of_unlike_sites_e": {"Se1": -1.4, "Se2": -1.46}, "mean_basin_volumes_Å3": {"La": 22.8, "Ir": 34.3, "Se": 32.8, "S": 28.5}}, "structure": {"cell": {"a": 8.461, "c": 20.969}, "sites": [["La", "6c", 0, 0, 0.2546], ["La", "18h", 0.1632, 0.8368, 0.0776], ["Ir", "3a", 0, 0, 0], ["Se", "3b", 0, 0, 0.5], ["Se", "9d", 0.5, 0, 0.5], ["S", "9e", 0.5, 0, 0]], "relaxed_in": "r²SCAN+rVV10", "starting_structure": "a calculated one from the Alexandria database"}, "ground_state": {"method": "r²SCAN+rVV10", "program": "our DFT code", "energy_above_hull_meV_per_atom": 0, "magnetic_order": "none"}, "run_times": {"this_property": ["Our DFT code, r²SCAN+rVV10 single point with Bader charges (16 atoms, 8×8×8 k-mesh): 33 s on 16 vCPUs (AMD EPYC)."]}}